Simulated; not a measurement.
{"formula": "AgTaO3", "space_group": "R-3c", "property": "relaxed structure and ground state", "method": {"name": "HSEsol", "program": "dft", "in_general": "The crystal is relaxed with density functional theory in a plane-wave PAW code, using HSEsol, a hybrid of PBEsol with a quarter of exact exchange at short range, with spin. DFT starts from a learned potential's guess (PET-MAD or PET-OMat) where that lies near the starting structure, and from the starting structure too where the guess goes far. A few collinear magnetic orders are tried wherever a moment survives, and the relaxation keeps the starting symmetry unless such an order lowers it. All this is at 0 K, for perfectly ordered crystals, without zero-point energy, spin–orbit coupling, a Hubbard U or long-range dispersion forces. Here r²SCAN relaxes each crystal first and searches its magnetic orders. HSEsol then relaxes it again on a coarser k-mesh, and its energy is corrected to the usual mesh by the change that r²SCAN shows between the two. In HSE06, where we tested it, that leaves an error of about 2 meV per atom in an insulator, and up to 20 in a metal. Where both functionals give a crystal no moments and a gap of over 0.15 eV, and r²SCAN shows that the coarser mesh displaces its structure, that is corrected in the same way.", "caveats": ["HSEsol keeps HSE06's screening length, which HSE06's authors chose partly by its agreement with 13 solids' measured band gaps, and this crystal may have been among them."]}, "values": {"volume_Å3_per_atom": 11.82, "density_g_per_cm3": 9.46, "formation_energy_eV_per_atom": -2.136, "band_gap_eV": 3.32, "least_direct_gap_eV": 3.43, "magnetic_order": "none"}, "structure": {"cell": {"a": 5.471, "c": 13.679}, "sites": [["Ag", "6a", 0, 0, 0.25], ["Ta", "6b", 0, 0, 0], ["O", "18e", 0.4389, 0, 0.25]], "relaxed_in": "HSEsol", "starting_structure": "a measured one from the Crystallography Open Database", "before_relaxation": {"space_group": "R3c", "cell": {"a": 5.528, "c": 13.716}, "sites": [["Ag", "6a", 0, 0, 0], ["Ta", "6a", 0, 0, 0.2492], ["O", "18b", 0.0097, 0.4499, 0.4982]]}}, "measured": ["Measured at an unlisted temperature, in space group R3c: a = 5.528 Å and c = 13.716 Å (Zeitschrift für Kristallographie 177, 53, 1986; COD 8103400). The relaxed volume is 2.3% smaller. The relaxed crystal is more symmetric than the measured one: its cell's shape differs by strains of up to 0.5%, and its atoms are displaced by up to 0.06 Å."], "notes_on_the_results": {"notes": ["Relaxed AgTaO₃: space group R-3c, 10 atoms in the primitive cell, 11.82 Å³ per atom, 9.46 g/cm³", "The crystal began in space group R3c with 10 atoms in the primitive cell, and ended within 0.03 Å of this higher symmetry.", "Neighbours: Ag has 9 O (3 at 2.40 and 6 at 2.79 Å) [3 more O at 3.07 Å]. Ta has 6 O at 1.98 Å [TaO₆ octahedron]. O has 2 Ta at 1.98 Å (161° apart) and 3 Ag (1 at 2.40 and 2 at 2.79 Å). The shortest Ag–Ta distance is 3.36 Å, Ag–Ag 3.90 Å and Ta–Ta 3.90 Å.", "Formation energy: −2.136 eV per atom, from fcc Ag (space group Fm-3m), bcc Ta (space group Im-3m) and O₂ molecules.", "Magnetism: no moments.", "r²SCAN had relaxed the crystal to 12.12 Å³ per atom.", "Band gap (HSEsol): 3.32 eV, indirect, from a point near k = (0.51, 0, 0.04) to the zone-boundary point k = (0, 0.5, 1). The least direct gap is 3.43 eV, at the zone-boundary point k = (0, 0.5, 1). On this structure r²SCAN's gap is 2.29 eV, and its least direct gap is 2.38 eV. Here k is in the reciprocal axes of the conventional cell."]}, "run_times": {"this_calculation": ["r²SCAN single point, 3 runs (10 atoms): from 4 s (50 k-points) to 8 s (7×7×7 k-mesh) on 4 vCPUs (AMD EPYC), summing to 18 s.", "r²SCAN relaxation (10 atoms, 4×4×4 k-mesh, 6 steps): 8 s on 4 vCPUs (AMD EPYC).", "r²SCAN relaxation (10 atoms, 7×7×7 k-mesh, 2 steps): 8 s on 16 vCPUs (AMD EPYC).", "HSEsol relaxation (10 atoms, 50 k-points, 7 steps): 90 s on 16 vCPUs (AMD EPYC).", "r²SCAN single point with band energies, 2 runs (10 atoms, 108 k-points): 6 s (bands at 18 k-points) and 8 s (bands at 62 k-points) on 4 vCPUs (AMD EPYC).", "HSEsol single point with band energies (10 atoms, 108 k-points, bands at 2 k-points): 18 s on 16 vCPUs (AMD EPYC).", "Together these used 34 vCPU-minutes."]}}